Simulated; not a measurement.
{"material": "amorphous SiO₂/largely crystalline HfO₂ with an oxide layer of 50% Li and 50% Sr", "family": "dipole layers between amorphous silica and largely crystalline hafnia", "design": {"dopant": "Sr", "codopant": "Li", "share": 50}, "added_cations_1e14_per_cm2": {"Li": 3.63, "Sr": 3.63}, "method": "Learned potentials made this structure. NEP89 quenched the two films, and PET-MAD relaxed them, and then, with every mass set to 25 u, melted the middle of the stack at 5000 K, held it at 3200 K for 4.5 ps, cooled it to 1400 K in 9 ps and then to 100 K, and relaxed it. r²SCAN at 500 eV (PAW, Γ point, dipole correction) then relaxed it for up to 12 steps, towards 0.12 eV/Å. Atoms tagged 0 stayed where the potentials put them, and those tagged 2 moved as one body. The undoped stacks' and crystalline oxides' values were calculated beforehand in the DFT code, with the same PAW files. A threshold shift is the vacuum step of a blank, which is the same stack with a layer of HfO₂, less this stack's.", "check_against_measurements": "This method missed its check: for six elements, differences between mean shifts were 0.32 V off, where 0.25 was allowed and predicting no change gives 0.44. That supports a large change's direction, and not its size. The other quantities are unchecked. No measured shift was compared for Li. Measured with Sr alone, in other stacks: the most negative of five caps of unknown dose (Kirsch et al., Applied Physics Letters, 2008), whose shifts were 0.25 to 0.6 V in size (Sivasubramani et al., VLSI Symposium 2007).", "limits": "There is no silicon channel, gate metal or fixed charge, and the layer was put at the interface by hand. The potentials have no explicit long-range electrostatics. PET-MAD's energies favour large dipoles more than r²SCAN's do, so it probably exaggerates differences between layers. The slab's free faces can set its gap. The melt's height is fixed by an assumed volume for each oxide, which the added thickness mostly repeats.", "note": "This is one small glass. Its step scatters from glass to glass by 0.6 to 1.2 V, depending on the layer, so only the mean of many is a prediction. A state's shares are as the DFT code divides it among the atoms, and another division would give other shares.", "zero_of_the_shifts": "The blank only adds HfO₂ to HfO₂, which should shift nothing, yet its vacuum step lies 0.26 ± 0.05 V from that of the stack with no layer, for an unknown cause. So the zero of these shifts is unsure by about that much, and those from the blank were mostly more negative than the measured ones.", "threshold_shift_of_all_cells_V": {"mean": -0.884, "standard_error": 0.082, "cells": 128, "mean_from_the_stack_with_no_layer": -0.619}, "r2SCAN": {"vacuum_step_hafnia_less_silica_eV": -0.221, "slab_gap_eV": 3.964, "highest_filled_state_shares": {"O": 0.95, "Si": 0.0, "Hf": 0.05, "Sr": 0.0, "Li": 0.0}, "lowest_empty_state_shares": {"O": 0.59, "Si": 0.09, "Hf": 0.14, "Sr": 0.11, "Li": 0.07}, "threshold_shift_V": -1.419, "largest_force_left_eV_per_angstrom": 0.102, "dopants": {"Li": {"effective_coordination_number": 3.09, "oxygen_bond_angstrom": 1.971, "share_of_its_oxygens_on_Si": 0.38, "share_of_its_oxygens_on_Hf": 0.92}, "Sr": {"effective_coordination_number": 4.52, "oxygen_bond_angstrom": 2.519, "share_of_its_oxygens_on_Si": 0.32, "share_of_its_oxygens_on_Hf": 0.79}}, "Si_O_Si_bridges": 40, "oxygens_on_one_Si": 16, "O_O_bonds": 0}, "HSE06_on_that_structure": {"vacuum_step_hafnia_less_silica_eV": -0.268, "slab_gap_eV": 4.946}, "structure_from_the_learned_potentials": {"cell_angstrom": [10.5, 10.5, 28.0], "elements": "O O Si O Si O Si O O O O Si O Si O O Si O O O O O O Si O O O O Si O O O Si Si Si O O Si O O Si O Si O O Si Si O O Si O Si Si O Si Si O O O O O O O O O O O Si O O Si Si O O Hf Hf O O O Hf Hf O O O O Hf Hf O Hf O Hf Hf O O O O O O O Hf Hf O O O O O O O O O Hf Hf O O O Hf Hf O O Hf O Hf O O O O Hf O Hf Hf O Hf Hf O O O O O Hf O Hf O O O Sr O Sr Sr O Li O O Li O Li Sr O Li", "tags": "00001100111011010101000000110000100001011011001110101111010001100100101011122122111212212221211121221111211112211212122221222111222112221212122111111111111111", "positions_angstrom": [[2.664, 7.051, 7.35], [5.564, 3.476, 7.822], [6.219, 0.589, 6.852], [2.446, 10.055, 8.762], [4.778, 6.438, 13.135], [7.863, 9.789, 9.811], [6.163, 3.412, 6.321], [1.375, 8.033, 5.317], [6.821, 10.127, 12.325], [6.506, 7.385, 10.062], [10.459, 6.301, 11.836], [8.824, 4.387, 7.139], [5.045, 7.709, 12.162], [4.384, 3.697, 11.88], [7.292, 1.156, 7.964], [0.967, 8.2, 10.125], [5.41, 6.345, 5.828], [3.953, 7.15, 9.696], [6.736, 7.254, 5.518], [0.112, 0.044, 9.77], [0.376, 8.959, 7.569], [8.032, 5.595, 7.819], [9.531, 3.603, 8.379], [0.558, 3.048, 8.401], [3.46, 4.846, 8.4], [6.916, 9.828, 6.117], [4.368, 5.307, 12.007], [5.552, 3.079, 12.904], [0.179, 8.973, 5.97], [4.008, 6.889, 5.134], [3.392, 2.081, 8.422], [5.607, 4.732, 5.504], [0.078, 5.87, 13.403], [7.649, 8.38, 6.309], [3.836, 6.4, 8.277], [9.908, 4.815, 5.999], [5.872, 1.86, 5.855], [6.293, 0.756, 15.46], [5.21, 6.528, 7.426], [9.812, 8.872, 12.134], [10.334, 1.408, 10.596], [7.77, 8.082, 7.92], [5.051, 7.94, 10.587], [8.976, 7.348, 10.093], [9.162, 8.438, 5.672], [3.307, 0.58, 7.799], [7.775, 8.232, 9.467], [0.166, 1.288, 12.145], [7.944, 8.372, 14.622], [0.934, 4.253, 5.893], [3.053, 2.995, 12.449], [4.21, 3.451, 8.685], [7.524, 0.86, 9.567], [6.195, 1.24, 10.413], [0.978, 9.422, 9.006], [5.531, 0.144, 11.485], [0.987, 2.714, 5.272], [4.715, 3.522, 10.258], [1.383, 4.032, 7.422], [1.86, 5.415, 5.26], [4.829, 0.07, 7.548], [0.764, 2.667, 9.969], [8.74, 1.737, 10.231], [2.594, 0.757, 6.344], [7.766, 3.491, 6.34], [4.225, 0.67, 12.268], [0.278, 0.039, 5.464], [2.464, 6.873, 5.73], [4.972, 9.521, 10.402], [0.528, 1.597, 7.653], [10.204, 7.733, 11.083], [1.073, 1.298, 6.123], [10.276, 9.566, 14.678], [9.287, 6.009, 14.456], [0.62, 5.323, 18.069], [2.46, 8.836, 22.446], [0.989, 8.839, 21.052], [7.781, 3.662, 14.898], [8.96, 8.847, 20.845], [2.461, 1.834, 22.445], [9.401, 1.891, 18.624], [10.157, 0.097, 19.168], [9.208, 5.053, 17.133], [1.314, 0.087, 22.866], [7.681, 0.87, 14.624], [2.46, 5.332, 22.443], [10.377, 3.585, 21.33], [1.051, 4.615, 16.159], [7.714, 5.338, 22.43], [3.758, 7.085, 22.816], [5.123, 7.087, 21.34], [2.594, 5.737, 15.357], [3.757, 0.085, 22.821], [5.071, 3.539, 19.166], [5.585, 2.275, 15.771], [9.037, 8.663, 17.284], [8.96, 1.837, 20.848], [2.347, 1.119, 14.792], [0.992, 5.335, 21.047], [5.121, 0.086, 21.342], [9.738, 7.861, 15.5], [5.78, 5.029, 17.089], [0.029, 1.962, 16.915], [5.252, 6.968, 19.205], [3.706, 8.84, 20.86], [2.353, 4.543, 18.643], [0.074, 6.959, 19.266], [0.668, 7.235, 16.879], [3.59, 6.901, 14.074], [6.236, 8.838, 21.046], [5.124, 3.586, 21.339], [5.88, 4.368, 15.265], [10.192, 3.643, 19.176], [6.238, 1.835, 21.053], [0.299, 4.276, 13.568], [10.379, 7.087, 21.328], [0.199, 8.715, 18.326], [9.011, 7.09, 22.798], [6.568, 0.084, 22.864], [7.713, 8.838, 22.431], [8.964, 5.338, 20.845], [8.439, 9.8, 13.514], [1.313, 3.587, 22.866], [9.009, 0.089, 22.808], [3.71, 1.833, 20.859], [6.373, 0.173, 16.949], [4.063, 1.861, 13.989], [1.811, 9.791, 17.63], [7.715, 1.835, 22.436], [10.375, 0.089, 21.333], [3.758, 3.582, 22.815], [1.83, 1.05, 16.721], [5.453, 1.722, 18.129], [6.238, 5.338, 21.045], [6.569, 3.59, 22.861], [1.316, 7.084, 22.861], [7.506, 2.292, 18.281], [9.008, 3.588, 22.801], [9.609, 4.183, 15.433], [3.71, 5.332, 20.859], [4.215, 5.409, 18.485], [0.992, 1.838, 21.051], [6.57, 7.088, 22.859], [5.151, 0.112, 19.219], [7.527, 4.763, 18.842], [3.382, 1.763, 17.671], [6.8, 8.846, 18.507], [7.388, 4.941, 9.852], [1.052, 6.894, 14.193], [3.42, 9.599, 19.022], [6.031, 5.868, 13.957], [3.827, 4.131, 14.955], [1.186, 2.916, 12.589], [3.353, 6.39, 16.986], [7.355, 2.458, 13.509], [1.558, 9.862, 13.105], [5.079, 0.198, 14.581], [2.9, 2.795, 19.283]]}, "structure_after_r2SCAN": {"cell_angstrom": [10.5, 10.5, 28.0], "elements": "O O Si O Si O Si O O O O Si O Si O O Si O O O O O O Si O O O O Si O O O Si Si Si O O Si O O Si O Si O O Si Si O O Si O Si Si O Si Si O O O O O O O O O O O Si O O Si Si O O Hf Hf O O O Hf Hf O O O O Hf Hf O Hf O Hf Hf O O O O O O O Hf Hf O O O O O O O O O Hf Hf O O O Hf Hf O O Hf O Hf O O O O Hf O Hf Hf O Hf Hf O O O O O Hf O Hf O O O Sr O Sr Sr O Li O O Li O Li Sr O Li", "tags": "00001100111011010101000000110000100001011011001110101111010001100100101011122122111212212221211121221111211112211212122221222111222112221212122111111111111111", "positions_angstrom": [[2.664, 7.051, 7.35], [5.564, 3.476, 7.822], [6.219, 0.589, 6.852], [2.446, 10.055, 8.762], [4.842, 6.534, 13.043], [7.888, 9.808, 9.797], [6.163, 3.412, 6.321], [1.375, 8.033, 5.317], [6.818, 10.158, 12.265], [6.494, 7.444, 10.027], [10.478, 6.255, 11.77], [8.824, 4.387, 7.139], [5.069, 7.834, 12.111], [4.454, 3.772, 11.844], [7.292, 1.156, 7.964], [0.976, 8.17, 10.088], [5.41, 6.345, 5.828], [3.956, 7.193, 9.67], [6.736, 7.254, 5.518], [0.121, 0.031, 9.763], [0.376, 8.959, 7.569], [8.032, 5.595, 7.819], [9.531, 3.603, 8.379], [0.558, 3.048, 8.401], [3.46, 4.846, 8.4], [6.916, 9.828, 6.117], [4.55, 5.387, 11.888], [5.613, 3.16, 12.871], [0.179, 8.973, 5.97], [4.008, 6.889, 5.134], [3.392, 2.081, 8.422], [5.607, 4.732, 5.504], [0.067, 5.837, 13.35], [7.649, 8.38, 6.309], [3.836, 6.4, 8.277], [9.908, 4.815, 5.999], [5.872, 1.86, 5.855], [6.324, 0.845, 15.396], [5.21, 6.528, 7.426], [9.834, 8.844, 12.099], [10.358, 1.392, 10.595], [7.77, 8.082, 7.92], [5.05, 8.026, 10.534], [8.97, 7.347, 10.079], [9.162, 8.438, 5.672], [3.307, 0.58, 7.799], [7.791, 8.255, 9.463], [0.193, 1.259, 12.14], [7.897, 8.399, 14.516], [0.934, 4.253, 5.893], [3.097, 3.13, 12.406], [4.21, 3.451, 8.685], [7.547, 0.876, 9.563], [6.22, 1.292, 10.383], [0.984, 9.412, 9.004], [5.534, 0.206, 11.451], [0.987, 2.714, 5.272], [4.75, 3.539, 10.229], [1.383, 4.032, 7.422], [1.86, 5.415, 5.26], [4.829, 0.07, 7.548], [0.781, 2.657, 9.964], [8.773, 1.734, 10.227], [2.594, 0.757, 6.344], [7.766, 3.491, 6.34], [4.255, 0.773, 12.241], [0.278, 0.039, 5.464], [2.464, 6.873, 5.73], [4.945, 9.606, 10.344], [0.528, 1.597, 7.653], [10.219, 7.7, 11.054], [1.073, 1.298, 6.123], [10.24, 9.54, 14.631], [9.274, 6.018, 14.345], [0.613, 5.557, 17.971], [2.404, 9.077, 22.291], [0.934, 9.08, 20.897], [7.827, 3.713, 14.851], [8.904, 9.088, 20.69], [2.406, 2.075, 22.29], [9.31, 2.141, 18.493], [10.071, 0.342, 18.963], [9.225, 5.278, 16.978], [1.258, 0.328, 22.712], [7.691, 0.918, 14.523], [2.405, 5.573, 22.288], [10.322, 3.826, 21.175], [1.082, 4.758, 16.1], [7.659, 5.579, 22.275], [3.703, 7.326, 22.661], [5.068, 7.328, 21.185], [2.627, 5.766, 15.205], [3.702, 0.326, 22.666], [5.001, 3.747, 19.012], [5.618, 2.379, 15.684], [8.956, 8.712, 17.174], [8.905, 2.078, 20.693], [2.307, 1.269, 14.701], [0.937, 5.576, 20.892], [5.066, 0.327, 21.188], [9.662, 7.821, 15.43], [5.794, 5.18, 16.951], [-0.145, 2.298, 16.662], [5.224, 7.186, 19.044], [3.651, 9.081, 20.705], [2.34, 4.784, 18.53], [0.032, 7.199, 19.126], [0.7, 7.452, 16.776], [3.579, 6.943, 13.901], [6.18, 9.078, 20.892], [5.069, 3.826, 21.185], [5.954, 4.468, 15.159], [10.172, 3.86, 19.019], [6.182, 2.076, 20.898], [0.303, 4.242, 13.545], [10.324, 7.328, 21.174], [0.139, 8.93, 18.152], [8.955, 7.331, 22.643], [6.512, 0.325, 22.71], [7.657, 9.079, 22.277], [8.908, 5.579, 20.69], [8.453, 9.818, 13.449], [1.258, 3.828, 22.712], [8.954, 0.33, 22.653], [3.654, 2.074, 20.704], [6.466, 0.356, 16.906], [4.079, 1.97, 13.968], [1.729, 10.08, 17.452], [7.66, 2.076, 22.281], [10.32, 0.33, 21.178], [3.702, 3.823, 22.661], [1.735, 1.333, 16.593], [5.418, 1.95, 17.974], [6.182, 5.579, 20.891], [6.513, 3.831, 22.706], [1.261, 7.325, 22.706], [7.447, 2.581, 18.156], [8.953, 3.829, 22.646], [9.676, 4.119, 15.445], [3.654, 5.573, 20.704], [4.204, 5.621, 18.325], [0.936, 2.078, 20.896], [6.514, 7.329, 22.704], [5.081, 0.352, 19.06], [7.513, 5.06, 18.688], [3.327, 2.012, 17.472], [6.797, 9.044, 18.43], [7.305, 4.984, 9.848], [1.072, 6.868, 14.093], [3.404, 9.823, 18.861], [6.079, 6.003, 13.905], [3.884, 4.171, 14.854], [1.228, 2.908, 12.549], [3.374, 6.536, 16.779], [7.402, 2.516, 13.457], [1.603, 9.79, 13.18], [5.056, 0.281, 14.594], [2.914, 3.05, 19.128]]}, "run_times": ["melt and quench of 2 cells with the learned potential PET-MAD, 64 runs (158 atoms): 2,682 to 5,552 s each on 4 vCPUs (AMD EPYC, Intel Xeon).", "r²SCAN relaxation, 128 runs (158 atoms): 75 to 1,528 s each on 16 vCPUs (AMD EPYC, Intel Xeon).", "HSE06 single point, 4 runs (158 atoms): 374 to 922 s each on 16 vCPUs (AMD EPYC, Intel Xeon)."]}